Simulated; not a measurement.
{"formula": "RaP2", "space_group": "P2_1/c", "property": "relaxed structure and formation energy", "method": {"name": "r²SCAN+rVV10", "program": "dft", "known_error": "On compounds with a large volume per atom in our tests, it missed measured formation enthalpies by 0.06 eV per atom and volumes by 1.7% on average."}, "notes": ["The values with spin–orbit coupling rest on a further run, with no atom moved. All the others leave it out.", "The hull is built from a list of measured and predicted phases of these elements, in the same method. Most of those were relaxed by a learned potential and then loosely by DFT, which in a few left the potential's cell as it was.", "A label such as Ra1 counts that element's sites, in the structure's order.", "The formation energy is relative to bcc Ra and black P (measured enthalpies usually start from red P or else from white P, which lies higher).", "Nearly all the compounds of Ra from which the hull is built are copies of like elements' compounds, so a missing competing phase is likelier than usual.", "Radium has no stable isotope, so this crystal is radioactive."], "caution": "Some of these results are doubtful; see the notes after them.", "values": {"formation_energy_eV_per_atom": -0.926, "energy_above_hull_meV_per_atom": 0, "cohesive_energy_eV_per_atom": 3.85, "band_gap_eV": 0.8, "gap_is_direct": true, "least_direct_gap_eV": 0.8, "density_g_per_cm3": 5.64, "volume_Å3_per_atom": 28.26, "magnetic_order": "none", "formation_energy_with_spin_orbit_eV_per_atom": -0.927, "band_gap_with_spin_orbit_eV": 0.81, "least_direct_gap_with_spin_orbit_eV": 0.81, "dimensions_of_bonding": 3, "is_polar": false, "nearest_neighbours_Å": {"P–P": 2.2, "Ra–P": 3.33}, "neighbours": {"Ra1": "6 P (2 at 3.35, 2 at 3.36 and 2 at 3.39 Å) [RaP₆ octahedron, angles 85 to 95°; 6 more P at 4.15 to 4.22 Å]", "Ra2": "12 P at 3.33 to 3.97 Å", "P1": "2 P at 2.20 and 2.21 Å (115° apart) and 4 Ra (1 at 3.33, 2 at 3.35 and 1 at 3.42 Å)", "P2": "2 P at 2.21 and 2.25 Å (111° apart) and 5 Ra at 3.37 to 3.84 Å", "P3": "2 P at 2.20 and 2.25 Å (112° apart) and 4 Ra at 3.36 to 3.47 Å"}, "lowest_mixture_of_other_formulas": [{"formula": "Ra5P9", "space_group": "Fdd2", "share_of_atoms": 0.778, "formation_energy_eV_per_atom": -0.954, "structure_is_by_analogy": true}, {"formula": "RaP3", "space_group": "C2/m", "share_of_atoms": 0.222, "formation_energy_eV_per_atom": -0.785, "structure_is_by_analogy": true}], "energy_above_that_mixture_meV_per_atom": -10}, "structure": {"cell": {"a": 6.527, "b": 12.347, "c": 7.859, "beta": 126.56}, "sites": [["Ra", "2a", 0, 0, 0], ["Ra", "4e", 0.2735, 0.1561, 0.6601], ["P", "4e", 0.1798, 0.7102, 0.3485], ["P", "4e", 0.3212, 0.6253, 0.9781], ["P", "4e", 0.4317, 0.6128, 0.3087]], "relaxed_in": "r²SCAN+rVV10", "before_relaxation": {"source": "a guess, made by putting other elements into another crystal's structure, with its cell estimated from like compounds, by learned potentials and a fit to DFT's volumes", "space_group": "Pc", "cell": {"a": 6.536, "b": 12.289, "c": 7.863, "beta": 126.85}, "sites": [["Ra", "2a", 0, 0.0927, 0], ["Ra", "2a", 0.271, 0.2568, 0.638], ["Ra", "2a", 0.5457, 0.4062, 0.2746], ["P", "2a", 0.0972, 0.4971, 0.3035], ["P", "2a", 0.4547, 0.0223, 0.5008], ["P", "2a", 0.6358, 0.1304, 0.1654], ["P", "2a", 0.6663, 0.1416, 0.4633], ["P", "2a", 0.8903, 0.3628, 0.0892], ["P", "2a", 0.8966, 0.3634, 0.8064]]}}, "notes_on_the_results": {"notes": ["DFT reaches this structure both by itself and after a learned potential has taken the relaxation's first steps. No distortion of lower symmetry was looked for, except any that an order of spins or orbitals brings, so the crystal may be unstable against one.", "The crystal's relaxation began in space group Pc with 18 atoms in the primitive cell, and ended within 0.03 Å of the higher symmetry of space group P2_1/c.", "Through its 6 P, Ra1 shares faces with 2 Ra, edges with 6 Ra, and corners with 6 Ra (Ra–P–Ra 147 to 152°). Through its 12 P, Ra2 shares faces with 6 Ra, edges with 11 Ra, and corners with 3 Ra.", "No other structure of this formula was found to lie lower.", "No moments survive from a start with parallel spins.", "The band gap is direct, at Γ.", "At its size, the gap in r²SCAN+rVV10 is typically 20 to 40% too narrow, by our tests, and can be under half the real one."]}, "run_times": {"relaxation_and_ground_state": ["The learned potential PET-MAD, first guess at the structure, which DFT may not use (18 atoms): 11 s on 4 vCPUs (AMD EPYC).", "r²SCAN+rVV10 single point, 2 runs (18 atoms, 18 k-points, spin-polarised): 57 to 59 s each on 16 vCPUs (Intel Xeon).", "r²SCAN+rVV10 single point (18 atoms, 24 k-points): 1.7 min on 4 vCPUs (Intel Xeon).", "r²SCAN+rVV10 relaxation, 3 runs (18 atoms): from 83 s (80 k-points, 2 steps) to 6.3 min (40 k-points, 15 steps) on 16 vCPUs (Intel Xeon), summing to 13 min.", "r²SCAN+rVV10 single point with band energies, 2 runs (18 atoms, 48 k-points): 41 s (bands at 5 k-points) and 78 s (bands at 86 k-points) on 16 vCPUs (Intel Xeon).", "r²SCAN+rVV10+SOC single point with band energies (18 atoms, 24 k-points, bands at 12 k-points): 4.0 min on 16 vCPUs (Intel Xeon).", "Together these used 5.6 vCPU-hours."]}}